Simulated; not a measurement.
{"formula": "NaHSO4·H2O", "space_group": "Cc", "property": "surface energy and band edges", "of": {"face": "(1 1 1)", "terminations": ["half a plane of H, with O at 0.39 Å and SO at 1.97 Å beneath it as cut", "H2O, with O at 0.26 Å, Na at 0.42 Å, O at 0.75 Å, half a plane of H at 0.84 Å and H at 1.21 Å beneath it as cut"]}, "method": {"name": "r²SCAN on a slab", "program": "dft"}, "notes": ["The cut isn't flat, but goes round some atoms.", "The cut breaks 8.5 Na–O (2.36 to 2.43 Å) bonds per nm², besides 3.4 H···O (1.65 to 1.86 Å) hydrogen bonds, for the two new faces together.", "The slab's two sides differ, so its energy and stress are their means, and any pair of numbers is in the order of the terminations.", "The slab is bare and stoichiometric. A learned potential (PET-OMat) chose its cut.", "The remaining notes are on the crystal's structure and ground state.", "The gap in r²SCAN is typically 20 to 30% too narrow, by our tests."], "caution": "Some of these results are doubtful; see the notes after them.", "structure": {"cell": {"a": 7.78, "b": 7.724, "c": 7.972, "beta": 117.27}, "sites": [["Na", "4a", 0, 0.0269, 0], ["H", "4a", 0.0531, 0.2599, 0.2955], ["H", "4a", 0.342, 0.3016, 0.7125], ["H", "4a", 0.3827, 0.0402, 0.4963], ["S", "4a", 0.0174, 0.3818, 0.7487], ["O", "4a", 0.0895, 0.2417, 0.6767], ["O", "4a", 0.1592, 0.4815, 0.3383], ["O", "4a", 0.3399, 0.0321, 0.0749], ["O", "4a", 0.4291, 0.1797, 0.3651], ["O", "4a", 0.4729, 0.3433, 0.7513]], "relaxed_in": "r²SCAN", "starting_structure": "a measured one from the Crystallography Open Database", "slab": {"atoms": 100, "thickness_A": 18.1, "surface_cell": {"a": 5.48, "b": 11.05, "gamma": 76.2}}}, "values": {"mean_surface_energy_J_per_m2": null, "ionisation_energy_eV": null, "electron_affinity_eV": null}, "ground_state": {"method": "r²SCAN", "program": "dft", "energy_above_hull_meV_per_atom": 0, "magnetic_order": "none"}, "notes_on_the_results": {"notes": ["As cut, the slab has an electric field inside, from a polar cut or from charge that passes between its sides, and it wasn't relaxed. Another termination of this face needn't have one. Such a field tilts a slab's levels, and makes its energy depend on its thickness. So its figures are unreliable, and none is given as a value."], "on_the_method": {"known_error": "None applies, since it gives no value."}}, "run_times": {"this_property": ["The learned potential PET-OMat, first guess at the structure, which DFT may not use (20 atoms): 13 s on 4 vCPUs (AMD EPYC).", "The learned potential PET-OMat, screening and relaxations of candidate slabs, 5 runs (at most 128 atoms): from 3.1 min (1 face) to 13 min (12 faces) on 16 vCPUs (AMD EPYC), summing to 37 min.", "r²SCAN relaxation in a fixed cell, 6 runs (cell with vacuum): from 38 s (60 atoms, 9 k-points, 7 steps) to 1.8 min (120 atoms, 6 k-points, 16 steps) on 16 vCPUs (AMD EPYC), summing to 5.8 min.", "r²SCAN single point, 18 runs: from 17 s (60 atoms, 9 k-points, cell with vacuum) to 5.5 min (120 atoms, 49 k-points, cell with vacuum) on 16 vCPUs (AMD EPYC), summing to 17 min.", "r²SCAN single point, 7 runs: from 14 s (20 atoms, 56 k-points) to 43 s (60 atoms, 4 k-points, cell with vacuum) on 4 vCPUs, summing to 2.8 min.", "r²SCAN single point with band energies, 3 runs (9 k-points, bands at 20 k-points, cell with vacuum): from 64 s (100 atoms) to 88 s (120 atoms) on 16 vCPUs (AMD EPYC), summing to 3.6 min.", "r²SCAN single point with band energies, 2 runs (20 atoms, bands at 1 k-point): 12 s (30 k-points) and 12 s (45 k-points) on 4 vCPUs (AMD EPYC).", "HSE06 single point with band energies (20 atoms, 30 k-points, bands at 1 k-point): 15 s on 16 vCPUs (AMD EPYC).", "HSE06 single point, 3 runs (4 k-points, cell with vacuum): from 23 s (60 atoms) to 50 s (80 atoms) on 16 vCPUs (AMD EPYC), summing to 1.9 min.", "Together these used 18 vCPU-hours.", "These runs were for 8 cuts of its faces together."]}}